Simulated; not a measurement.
{"formula": "Tl2UF8", "space_group": "I4/mmm", "property": "effective masses", "method": {"name": "r²SCAN without spin–orbit coupling or phonons, as the bare bands' conductivity masses, averaged over each edge's carriers at 300 K", "program": "The DFT code and BoltzTraP2 26.3.1"}, "notes": ["A carrier's mass is the harmonic mean over directions.", "The distance to the next band is the least at one k-point, among the states within 0.1 eV of the edge.", "A density-of-states mass gives the effective density of states at 300 K, and can lie under the conductivity mass where a band isn't parabolic.", "In reality an actinide's 5f bands are much changed by spin–orbit coupling and by correlation, which are left out, so the figures for any edge that is made of them are only a rough guide.", "Coordinates of k are in the reciprocal axes of the conventional cell.", "The remaining notes are on the crystal's structure and ground state.", "In our tests against measurement, r²SCAN bound uranium's fluorides and chlorides too strongly, by 0.06 to 0.24 eV per atom, and most at its highest valences.", "Where empty 5f levels set the gap, that in r²SCAN can be far narrower than a hybrid functional's, and we haven't tested it against measurement.", "With spin–orbit coupling a gap in r²SCAN is usually too narrow, so it needn't be nearer the real one than the gap without."], "caution": "Some of these results are doubtful; see the notes after them.", "structure": {"cell": {"a": 6.509, "c": 11.094}, "sites": [["Tl", "4d", 0, 0.5, 0.25], ["U", "2a", 0, 0, 0], ["F", "16m", 0.1885, 0.1885, 0.111]], "relaxed_in": "r²SCAN", "starting_structure": "a calculated one, made by putting other elements into a structure from the Materials Project or the Crystallography Open Database and relaxing it with the learned potential PET-OMat"}, "values": {"electron_mass_mₑ": 35, "electron_masses_by_direction_mₑ": {"in the ab plane": 47, "along c": 24}, "electron_density_of_states_mass_mₑ": 24, "effective_density_of_conduction_states_at_300_K_per_cm3": 3e+21, "conduction_bottom_at": "zone-boundary point k = (0, 0, 1)", "distance_to_the_next_conduction_band_eV": 0.0, "hole_mass_mₑ": 1.5, "hole_masses_by_direction_mₑ": {"in the ab plane": 1.6, "along c": 1.3}, "hole_density_of_states_mass_mₑ": 2.3, "effective_density_of_valence_states_at_300_K_per_cm3": 8.8e+19, "valence_top_at": "zone-boundary point k = (0.5, 0.5, 0)", "distance_to_the_next_valence_band_eV": 0.26}, "ground_state": {"method": "r²SCAN", "program": "dft", "energy_above_hull_meV_per_atom": 50, "magnetic_order": "none"}, "notes_on_the_results": {"on_the_method": {"known_error": "We have no test on bands as narrow as its electrons', whose masses depend strongly on the functional, and whose real carriers often hop as small polarons."}}, "run_times": {"this_property": ["r²SCAN single point with band energies (11 atoms, 36 k-points, bands at 30 k-points): 9 s on 4 vCPUs (Intel Xeon).", "r²SCAN single point with band energies, 4 runs (11 atoms, 36 k-points): from 7 s (bands at 99 k-points) to 13 s (bands at 320 k-points) on 16 vCPUs (Intel Xeon), summing to 39 s.", "BoltzTraP2, band interpolation and Boltzmann transport (11 atoms, 8 bands, 257 irreducible k-points): 8 s on 4 vCPUs (AMD EPYC).", "Together these used 12 vCPU-minutes."]}}